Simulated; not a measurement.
{"property": "binding energies and charge levels of a defect pair", "host": "monoclinic ZrO₂", "formula": "ZrO2", "space_group": "P2_1/c", "defect": "Y on a site of Zr next to an interstitial F", "symbol": "Y_Zr–F_i", "method": "The defects' values and the gaps are calculated by DFT, and not measured. The main ones are the hybrid HSE06's, with PBE0's and r²SCAN's beside them where those were obtained. The program is the DFT code, a plane-wave PAW code, at 420 eV, with one mean-value k-point in each supercell. In every functional the cell is held at r²SCAN's lattice, and the host's sites and the distances between them are r²SCAN's. At each charge r²SCAN relaxed many starts in the small cell (sites, bonds made or broken, spins and random moves), and the best of those in the main cell. HSE06 then relaxed the best few at the charges that might be stable, with further starts where a carrier might settle on one atom. PBE0, whose gap is wider, relaxed HSE06's lowest states again. Charged cells have Kumagai and Oba's correction (Phys. Rev. B 89, 195205), by our own code, with the static permittivity. Band edges are the perfect crystal's in the same functional, a hybrid's from a coarse mesh plus r²SCAN's change to a fine one, and they aren't shifted to the measured gap. As a check of the size, r²SCAN's lowest structures were relaxed again in the large cell. There is no spin–orbit coupling, dispersion term or vibrational energy. Each run's spin is collinear and fixed. Open shells with no net spin were tried only on dangling bonds in a covalent crystal, or where some moments had turned over by themselves. Holes on separate anions were mostly tried only with parallel spins, so their net spin is undecided.", "known_error": "Against 60 measured levels of pairs, most of them in Si and none a deep one in an oxide, this method's HSE06 missed by 0.09 eV on average and by at most 0.42, so close levels or spins may be in the wrong order, and 14 of the 60 came out metastable or at or beyond a band's edge. Against 18 measured binding energies HSE06 missed by 0.21 eV on average and by at most 0.74, nearly always binding too strongly. Other functionals' values weren't checked against measurements. Levels in wide-gap oxides and nitrides are probably less sure, since they move with the share of exact exchange. The large cell moved about 95% of r²SCAN's levels and bindings by 0.09 eV or less, though it tends to move a layered host's further. Searching 61 defects again, with three times the random moves, found a lower state in HSE06 for 5 of them, by 0.2 to 0.5 eV, and at 7 of 183 stable charges.", "definitions": "The two parts are nearest neighbours of their kinds of site, and an interstitial lies beside its partner or on an atom beside it. A binding energy is the separate parts' energy less the pair's, so it's positive where they attract. At a fixed charge the parts share it in the cheapest way that their counted states allow, which may leave a hole (h⁺) or an electron (e⁻) to the crystal. At a given Fermi level each has its own stable charge, and electrons come and go at that level. A neutral defect is the lowest of its neutral state and its charged ones with their carriers given to the crystal, at the band's edge or self-trapped. Each charge has the lowest sites, shape and spin that were found for it, so a level may join states on unlike sites. Levels are thermodynamic. Stable charges, structures and unlabelled values are HSE06's. A level at or just beyond an edge is of a localised state, and may lie inside the real gap, above all where HSE06's is too narrow. Another functional's values are for the same charges, from its own valence band, and may lie outside its own gap. They're left out where no such state was obtained in it, or its lowest isn't counted. A state isn't counted if a carrier has over 30% of its weight spread on the far half of the atoms, so shallow, hydrogen-like levels are missing, and such a donor or acceptor shows as charged across the gap. Nor is one in which the host breaks down at an extreme charge, by joining its anions with more holes than the parts bring or by further atoms leaving their sites, though most that have a milder charge's shape do count, as do most pairs with v_O at +2. Such states weren't searched in full. A state's energy is its cell's less the perfect cell's, with its electrons exchanged at the valence band's top and no reservoir for its atoms. Its nearest atoms are in Å from its middle. An atom's moment is the spin in its share of the cell, which can be a neighbour's dangling bond's. A small v is a vacancy.", "notes_with_values_in_HSE06_unless_they_name_another_method": ["Some of these results are doubtful; see the notes after them."], "band_gap_eV": {"HSE06": 5.21, "PBE0": 5.97, "r2SCAN": 4.16}, "binding_energies": {"at_fixed_charge": [{"reaction": "Y_Zr(-1) + F_i(+1) → Y_Zr–F_i(0)", "doubt": "Undecided, since in HSE06 it would move by -0.4 eV with the rearranged states that aren't counted.", "binding_eV": {"HSE06": 2.08, "PBE0": 2.07, "r2SCAN": 1.65, "r2SCAN_in_the_large_cell": 1.66}}, {"reaction": "Y_Zr(-1) + F_i(-1) → Y_Zr–F_i(-2)", "binding_eV": {"HSE06": 0.2, "PBE0": 0.21, "r2SCAN": 0.22, "r2SCAN_in_the_large_cell": 0.22}}], "by_fermi_level_in_HSE06": [{"fermi_level": "the host's own trapped hole's", "reaction": "Y_Zr(+1) + F_i(+1) + 2 e⁻ → Y_Zr–F_i(0)", "doubt": "Undecided, since in HSE06 it would move by -0.4 eV with the rearranged states that aren't counted.", "binding_eV": {"HSE06": 1.64}}, {"fermi_level": "mid-gap", "reaction": "Y_Zr(-1) + F_i(-1) → Y_Zr–F_i(-2)", "binding_eV": {"HSE06": 0.2}}, {"fermi_level": "the conduction band's bottom", "reaction": "Y_Zr(-1) + F_i(-1) → Y_Zr–F_i(-2)", "binding_eV": {"HSE06": 0.2}}], "between_neutral_defects_in_HSE06": {"binding_eV": {"HSE06": 2.11}, "with_their_carriers_in_the_crystal": []}}, "stable_charges_in_HSE06": [0, -2], "charge_transition_levels": [{"transition": "(0/-2)", "above_valence_band_eV": {"HSE06": 1.85, "PBE0": 2.23, "r2SCAN": 1.02, "r2SCAN_in_the_large_cell": 1.03}, "below_conduction_band_in_HSE06_eV": 3.36}], "levels_of_metastable_charges_between": [{"transition": "(0/-1)", "above_valence_band_eV": {"HSE06": 2.1, "r2SCAN": 1.1}, "below_conduction_band_in_HSE06_eV": 3.11}, {"transition": "(-1/-2)", "above_valence_band_eV": {"HSE06": 1.59, "r2SCAN": 0.93}, "below_conduction_band_in_HSE06_eV": 3.61}], "parts_alone": {"Y_Zr": {"stable_charges_in_HSE06": [1, 0, -1], "charge_transition_levels": [{"transition": "(+1/0)", "above_valence_band_eV": {"HSE06": 0.31, "PBE0": 0.68}, "below_conduction_band_in_HSE06_eV": 4.9}, {"transition": "(0/-1)", "above_valence_band_eV": {"HSE06": 0.48, "PBE0": 0.86}, "below_conduction_band_in_HSE06_eV": 4.73}]}, "F_i": {"stable_charges_in_HSE06": [1, 0, -1], "charge_transition_levels": [{"transition": "(+1/0)", "above_valence_band_eV": {"HSE06": 0.52, "PBE0": 0.9, "r2SCAN": -0.06, "r2SCAN_in_the_large_cell": -0.05}, "below_conduction_band_in_HSE06_eV": 4.69}, {"transition": "(0/-1)", "above_valence_band_eV": {"HSE06": 1.3, "PBE0": 1.68, "r2SCAN": 0.65, "r2SCAN_in_the_large_cell": 0.66}, "below_conduction_band_in_HSE06_eV": 3.91}]}}, "states": [{"method": "HSE06", "charge": 0, "stable_for_fermi_levels_eV": [0.0, 1.85], "net_spin_μB": 0, "structure": "One O lies between the sites, with 1 O at 1.44 Å, 1 Y at 2.22 Å and 1 Zr at 2.32 Å. One Y lies on a 7-fold site of Zr, with 7 O at 2.22 to 2.33 Å and 1 F at 2.29 Å. One F lies 0.71 Å from a 3-fold site of O, with 2 Zr at 2.12 to 2.31 Å, 1 Y at 2.29 Å and 4 O at 2.45 to 2.59 Å.", "energy_eV": {"HSE06": -469.285}, "of_which_Kumagai_Oba_correction_eV": 0, "nearest_atoms": ["O -0.75 0.62 0.97", "Y 1.15 0.47 -0.17", "F -0.40 -1.09 -0.80", "O -0.34 1.98 0.71", "Zr -1.87 -2.14 0.32", "O 1.86 -1.04 1.30", "O 0.24 1.28 -2.06", "O 2.72 1.74 -1.21", "O 2.30 -1.05 -1.44", "Zr -1.40 0.15 -2.48", "Zr -2.12 0.20 2.80", "O 2.19 1.66 1.54", "O -1.07 -1.46 2.16", "O -0.15 -1.28 -3.23", "O -0.57 1.43 3.34", "O -2.85 -0.97 -1.38", "O -3.01 1.70 1.50", "O -0.13 -3.24 0.63", "O -2.51 1.73 -1.15", "Zr -1.96 3.28 0.26"], "next_state_found": {"method": "HSE06", "higher_by_eV": {"HSE06": 1.48}, "net_spin_μB": 2, "structure": "One O lies between the sites, with 3 O at 2.06 to 2.66 Å, 2 Zr at 2.14 to 2.22 Å, 1 Y at 2.39 Å and 1 F at 2.45 Å. One Y lies on a 7-fold site of Zr, with 7 O at 2.19 to 2.40 Å and 1 F at 2.47 Å. One F lies between the sites, with 3 Zr at 2.24 to 2.88 Å, 6 O at 2.28 to 2.72 Å and 1 Y at 2.47 Å. A 3-fold site of O is empty, 1.49 Å from the O, 1.95 Å from the Y and 1.05 Å from the F. Its largest moments, in μB, are 0.71 on O, 0.60 on O, 0.39 on O and 0.23 on O."}}, {"method": "HSE06", "charge": -1, "stable_for_fermi_levels_eV": null, "net_spin_μB": 1, "structure": "One O lies between the sites, with 3 O at 2.05 to 2.65 Å, 2 Zr at 2.16 to 2.17 Å, 1 F at 2.36 Å and 1 Y at 2.43 Å. One Y lies on a 7-fold site of Zr, with 7 O at 2.18 to 2.43 Å and 1 F at 2.33 Å. One F lies 0.89 Å from a 3-fold site of O, with 2 Zr at 2.17 to 2.28 Å, 1 Y at 2.33 Å and 6 O at 2.35 to 2.73 Å. Its largest moments, in μB, are 0.62 on O and 0.38 on O.", "energy_eV": {"HSE06": -467.187}, "of_which_Kumagai_Oba_correction_eV": 0.016}, {"method": "HSE06", "charge": -2, "stable_for_fermi_levels_eV": [1.85, 5.21], "net_spin_μB": 0, "structure": "One Y lies on a 7-fold site of Zr, with 7 O at 2.21 to 2.43 Å and 1 F at 2.44 Å. One F lies between the sites, with 2 Zr at 2.20 to 2.28 Å, 7 O at 2.34 to 2.80 Å and 1 Y at 2.44 Å. Those two atoms are 2.44 Å apart.", "energy_eV": {"HSE06": -465.593}, "of_which_Kumagai_Oba_correction_eV": 0.194, "nearest_atoms": ["Y -1.10 0.16 0.49", "F 1.10 -0.16 -0.49", "Zr 2.05 -0.20 -2.47", "O -0.12 2.02 -0.19", "O -0.37 0.95 2.46", "O -1.93 -1.35 -0.98", "O 0.30 -1.43 1.29", "Zr 1.61 -2.31 0.07", "O 1.02 -1.95 -2.01", "O -2.82 1.39 1.54", "O -2.44 -1.38 1.77", "O 2.87 1.35 -1.17", "O -2.40 1.32 -1.20", "O 3.31 -1.28 -0.90", "O 0.36 0.92 -2.84", "O 2.36 1.37 1.48", "Zr 3.91 0.25 0.49"], "next_state_found": {"method": "HSE06", "higher_by_eV": {"HSE06": 0.2}, "net_spin_μB": 0, "structure": "One Y lies on a 7-fold site of Zr, with 7 O at 2.17 to 2.40 Å and 1 F at 2.38 Å. One F lies between the sites, with 2 Zr at 2.12 to 2.44 Å, 6 O at 2.31 to 2.62 Å and 1 Y at 2.38 Å. Those two atoms are 2.38 Å apart."}}], "search": {"charges_tried": [-4, -3, -2, -1, 0, 1, 2], "r2SCAN_relaxations_in_the_small_cell": 391, "r2SCAN_relaxations_in_the_main_cell": 40, "HSE06_relaxations": 28}, "host_crystal": {"lattice": "relaxed in r²SCAN", "primitive_cell_Å": ["5.1540 0.0000 -0.0098", "0.0000 5.2256 0.0000", "-0.8618 0.0000 5.2606"], "atoms_Å": ["Zr 0.9036 0.2201 1.5249", "Zr 3.3885 5.0055 3.7259", "Zr 3.8195 2.8328 1.0956", "Zr 0.4727 2.3927 4.1552", "O -0.1904 3.8812 2.7459", "O 4.4826 1.3444 2.5049", "O 4.0516 1.2684 5.1352", "O 0.2405 3.9572 0.1156", "O 1.6574 0.8734 3.4432", "O 2.6348 4.3522 1.8076", "O 2.2039 3.4861 4.4379", "O 2.0883 1.7394 0.8129"], "static_permittivity_in_r2SCAN_xx_yy_zz": [22.5, 21.0, 16.8], "supercells": {"small": {"atoms": 72, "nearest_image_Å": 9.6}, "main": {"atoms": 144, "nearest_image_Å": 12.5, "matrix": [[-1, -2, -1], [1, -2, 1], [-2, 1, 1]], "k_point": [0.23, -0.23, 0.208]}, "large": {"atoms": 288, "nearest_image_Å": 16}}}, "notes_on_the_results": {"notes_with_values_in_HSE06_unless_they_name_another_method": ["Y_Zr–F_i(0) is metastable: in r²SCAN the same atoms are 0.56 eV lower as another defect, which isn't counted and wasn't itself searched. There: One F lies on a 3-fold site of O, with 2 Zr at 2.15 to 2.24 Å, 1 Y at 2.27 Å and 4 O at 2.50 to 2.66 Å. One Y lies on a 7-fold site of Zr, with 7 O at 2.22 to 2.32 Å and 1 F at 2.27 Å. One O lies 0.79 Å from a 3-fold site of O, with 1 O at 1.48 Å, 2 Zr at 2.26 to 2.36 Å and 1 Y at 2.31 Å.", "Y_Zr–F_i(0) has more of the host's atoms off their sites than at -2, so its further carriers may be held by the rearranged host as much as by the defect.", "In HSE06, for Fermi levels from 0.14 to 1.17 eV, the atoms of Y_Zr–F_i are lowest at the charge +1, by up to 1.03 eV, with an atom on or near another's site. That is taken as another defect and isn't counted, so the charges that are given as stable there are only metastable. There: One O lies between the sites, with 1 O at 1.33 Å, 1 Y at 2.30 Å and 2 Zr at 2.52 to 2.82 Å. One Y lies on a 7-fold site of Zr, with 7 O at 2.20 to 2.34 Å and 1 F at 2.27 Å. One F lies 0.39 Å from a 3-fold site of O, with 2 Zr at 2.14 to 2.26 Å, 1 Y at 2.27 Å and 5 O at 2.38 to 2.67 Å. Its largest moments, in μB, are 0.59 on O, 0.24 on O and 0.12 on O.", "In r²SCAN, at some Fermi levels, the atoms of Y_Zr–F_i are lower as another defect of charge +2, which isn't counted. There: One O lies between the sites, with 2 O at 1.44 to 1.47 Å and 2 Zr at 2.28 to 2.74 Å. One F lies on a 3-fold site of O, with 2 Zr at 2.14 to 2.27 Å, 1 Y at 2.24 Å and 4 O at 2.41 to 2.71 Å. One Y lies on a 7-fold site of Zr, with 6 O at 2.16 to 2.47 Å and 1 F at 2.24 Å.", "Y_Zr–F_i(+2) has a state in which atoms of the host have joined or left their sites to take the further holes, which isn't counted. It would lie under the less positive charges for a Fermi level below 0.65 eV.", "Y_Zr(+1) has a state in which atoms of the host have joined or left their sites to take the further holes, which isn't counted. It would lie under the less positive charges for a Fermi level below 0.91 eV. The state that is given lies 1.03 eV above it.", "Y_Zr(+2) has a state in which atoms of the host have joined or left their sites to take the further holes, which isn't counted. It would lie under the less positive charges for a Fermi level below 0.67 eV.", "F_i(+1) is metastable: in r²SCAN the same atoms are 1.61 eV lower as another defect, which isn't counted and wasn't itself searched. There: One F lies on a 3-fold site of O, with 3 Zr at 2.17 to 2.27 Å and 5 O at 2.39 to 2.73 Å. One O lies 0.77 Å from a 3-fold site of O, with 1 O at 1.47 Å and 3 Zr at 2.17 to 2.36 Å. Those two atoms are 2.39 Å apart.", "F_i(+1) is metastable: in HSE06 the same atoms are 0.39 eV lower as another defect, which isn't counted and wasn't itself searched. There: One O lies between the sites, with 3 O at 2.06 to 2.31 Å, 3 Zr at 2.28 to 2.73 Å and 1 F at 2.39 Å. One F lies on a 3-fold site of O, with 3 Zr at 2.18 to 2.28 Å and 5 O at 2.39 to 2.70 Å. Those two atoms are 2.39 Å apart. Its largest moments, in μB, are 1.18 on O, 0.43 on O, 0.29 on O and 0.10 on O.", "F_i(0) has more of the host's atoms off their sites than at -1, so its further carriers may be held by the rearranged host as much as by the defect.", "In r²SCAN, at some Fermi levels, the atoms of F_i are lower as another defect of charge +1, which isn't counted. There: One F lies on a 3-fold site of O, with 3 Zr at 2.17 to 2.27 Å and 5 O at 2.39 to 2.73 Å. One O lies 0.77 Å from a 3-fold site of O, with 1 O at 1.47 Å and 3 Zr at 2.17 to 2.36 Å. Those two atoms are 2.39 Å apart.", "In HSE06 the host traps a hole by itself, 0.17 eV from the band's edge, so a further one that a defect holds no more than 0.05 eV deeper isn't counted."]}, "run_times": ["search of many r²SCAN relaxations, four at a time, in the small cell, 10 runs (72 to 73 atoms): 491 to 2,037 s each on 16 vCPUs (AMD EPYC).", "r²SCAN relaxation, in the main cell, 41 runs: 39 to 394 s each on 8 vCPUs (AMD EPYC, Intel Xeon).", "HSE06 band edges, in the primitive cell (12 atoms): 15 s on 32 vCPUs (AMD EPYC).", "r²SCAN band edges, in the primitive cell, 2 runs (12 atoms): 4 to 33 s each on 32 vCPUs (AMD EPYC).", "HSE06 relaxation, in the main cell, 29 runs: 6 to 26 s each on one H100.", "r²SCAN relaxation, in the large cell, 3 runs: 4 to 8 s each on one H100.", "PBE0 relaxation, in the main cell, 3 runs: 5 to 7 s each on one H100.", "PBE0 band edges, in the primitive cell (12 atoms): 13 s on 32 vCPUs (AMD EPYC)."]}